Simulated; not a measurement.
{"formula": "Co2O3", "space_group": "Pbcn", "property": "band gap under pressure", "method": {"name": "r²SCAN+U (U = 2.3 eV on Co), from cells of slightly less and more volume with the shape and atoms relaxed, at 0 K", "program": "dft", "known_error": "In our tests of r²SCAN on nine mostly stiff crystals without moments, the gap's dE/d ln V was on average 1.0 eV from the measured one and its dE/dP 7 meV per GPa, though a soft crystal's error per GPa can be many times that."}, "notes": ["The remaining notes are on the crystal's structure and ground state.", "In a compound of low-spin Fe, Co or Ni without moments, the gap in r²SCAN+U can be too wide as well as too narrow."], "caution": "The crystal's structure or ground state is in some doubt; see the notes after the results.", "values": {"gap_slope_with_pressure_meV_per_GPa": 6.6, "gap_slope_with_log_volume_eV": -1.84, "least_direct_gap_slope_with_log_volume_eV": -1.85, "hydrostatic_bulk_modulus_GPa": 279}, "structure": {"cell": {"a": 6.856, "b": 4.806, "c": 4.99}, "sites": [["Co", "8d", 0.1032, 0.2493, 0.035], ["O", "4c", 0, 0.5536, 0.25], ["O", "8d", 0.1513, 0.1079, 0.3927]], "relaxed_in": "r²SCAN+U (U = 2.3 eV on Co)", "starting_structure": "a guess, made by putting other elements into another crystal's structure, and relaxing or resizing it with learned potentials"}, "ground_state": {"method": "r²SCAN+U", "program": "dft", "energy_above_hull_meV_per_atom": 93, "band_gap_eV": 2.29, "magnetic_order": "none"}, "notes_on_the_results": {"notes": ["With 2% less and more volume (steps of 0.02 in ln V), and the shape and atoms relaxed, the pressure changes by +5.85 and −5.31 GPa, which is a bulk modulus of 279 GPa. Each 1% of volume changes a by 0.37%, b by 0.32% and c by 0.31%.", "The r²SCAN+U gap changes by +37 meV when squeezed and by −37 meV when stretched, so dE/d ln V is −1.84 eV and dE/dP is 6.6 meV per GPa.", "The least direct gap changes by +37 meV when squeezed and by −37 meV when stretched, so its dE/d ln V is −1.85 eV and its dE/dP is 6.6 meV per GPa.", "The remaining notes are on the crystal's structure and ground state.", "Another structure of this formula, one built by analogy with a form of Fe₂O₃, in space group R-3c, lies 49 meV per atom below the crystal."]}, "run_times": {"this_property": ["r²SCAN+U relaxation in a fixed cell, 6 runs (20 atoms, 240 k-points): from 12 s (1 step) to 35 s (4 steps) on 16 vCPUs (Intel Xeon), summing to 1.9 min.", "r²SCAN+U single point with band energies, 3 runs (20 atoms, 240 k-points, bands at 59 k-points): 10 to 12 s each on 16 vCPUs (Intel Xeon), summing to 33 s.", "Together these used 38 vCPU-minutes."]}}